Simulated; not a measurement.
{"formula": "HgNb2O6", "space_group": "C2/m", "property": "effective masses", "method": {"name": "r²SCAN without spin–orbit coupling or phonons, as the bare bands' conductivity masses, averaged over each edge's carriers at 300 K", "program": "The DFT code and BoltzTraP2 26.3.1", "known_error": "In our tests against HSE06 with spin–orbit coupling, r²SCAN's mean masses were 8% off for the electrons of 12 semiconductors and 13% off for the holes of nine, which were mostly too light."}, "notes": ["A carrier's mass is the harmonic mean over directions.", "The distance to the next band is the least at one k-point, among the states within 0.1 eV of the edge.", "Spin–orbit coupling on its heavy atoms can change the masses markedly.", "Coordinates of k are in the reciprocal axes of the conventional cell.", "The remaining notes are on the crystal's structure and ground state.", "The gap in r²SCAN is typically 20 to 30% too narrow, by our tests."], "values": {"electron_mass_mₑ": 0.97, "electron_masses_by_direction_mₑ": {"at 14° from [10−1]": 0.51, "along b": 1.6, "at 10° from [101]": 1.9}, "electron_density_of_states_mass_mₑ": 1.1, "effective_density_of_conduction_states_at_300_K_per_cm3": 2.9e+19, "conduction_bottom_at": "zone-boundary point k = (1, 0, 0)", "distance_to_the_next_conduction_band_eV": 0.67, "hole_mass_mₑ": 1.0, "hole_masses_by_direction_mₑ": {"at 4° from [101]": 0.67, "at 19° from [10−1]": 0.94, "along b": 3.0}, "hole_density_of_states_mass_mₑ": 1.2, "effective_density_of_valence_states_at_300_K_per_cm3": 3.3e+19, "valence_top_at": "zone-boundary point k = (1, 0, −0.5)", "distance_to_the_next_valence_band_eV": 1.13}, "structure": {"cell": {"a": 10.091, "b": 3.851, "c": 6.837, "beta": 112.45}, "sites": [["Hg", "2a", 0, 0, 0], ["Nb", "4i", 0.1799, 0, 0.6352], ["O", "4i", 0.0125, 0, 0.6949], ["O", "4i", 0.3035, 0, 0.4346], ["O", "4i", 0.3227, 0, 0.8866]], "relaxed_in": "r²SCAN", "starting_structure": "a calculated one from the Alexandria database"}, "ground_state": {"method": "r²SCAN", "program": "dft", "energy_above_hull_meV_per_atom": 8, "magnetic_order": "none"}, "run_times": {"this_property": ["r²SCAN single point with band energies (9 atoms, 72 k-points, bands at 128 k-points): 21 s on 4 vCPUs (Intel Xeon).", "r²SCAN single point with band energies, 4 runs (9 atoms, 72 k-points): from 6 s to 13 s (both of those: bands at 320 k-points) on 16 vCPUs (Intel Xeon), summing to 38 s.", "BoltzTraP2, band interpolation and Boltzmann transport (9 atoms, 2 bands, 643 irreducible k-points): 9 s on 4 vCPUs (AMD EPYC).", "Together these used 12 vCPU-minutes."]}}